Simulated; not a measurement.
{"formula": "Ca2CuSi", "space_group": "Amm2", "property": "Bader charges", "method": {"name": "r²SCAN, with Bader's analysis of the density", "program": "our DFT code", "known_error": "In our tests on over 100 crystals, our DFT code's and VASP's mean charges of an element differed by 0.01 e in the median, and by about 0.3 e at most, in perchlorates, where our DFT code's match a calculation with all the electrons."}, "notes": ["A Bader charge is not an oxidation state: in a salt it's usually smaller, and in an alloy it also counts how the atoms share the space.", "Our own script averages the atoms' charges, and gives any maximum of the density on a bond between two like atoms of a non-metal or metalloid to those atoms.", "Electrons between the atoms, as in an electride, count as an atom's unless the density has a maximum there."], "caution": "The crystal's structure or ground state is in some doubt; see the notes after the results.", "values": {"mean_charges_e": {"Ca": 1.33, "Cu": -1.21, "Si": -1.45}, "mean_basin_volumes_Å3": {"Ca": 16.1, "Cu": 29.5, "Si": 34.8}}, "structure": {"cell": {"a": 4.27, "b": 4.569, "c": 9.896}, "sites": [["Ca", "2a", 0, 0, 0], ["Ca", "2b", 0.5, 0, 0.2899], ["Cu", "2a", 0, 0, 0.6892], ["Si", "2b", 0.5, 0, 0.5979]], "relaxed_in": "r²SCAN", "starting_structure": "a calculated one from the Alexandria database"}, "ground_state": {"method": "r²SCAN", "program": "our DFT code", "energy_above_hull_meV_per_atom": 61, "magnetic_order": "none"}, "notes_on_the_results": {"notes": ["The remaining notes are on the crystal's structure and ground state.", "Another structure of this formula, one from Alexandria in space group R3m, lies 27 meV per atom below the crystal."]}, "run_times": {"this_property": ["Our DFT code, r²SCAN single point with Bader charges (4 atoms, 2,200 k-points): 37 s on 4 vCPUs (Intel Xeon)."]}}